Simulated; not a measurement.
{"title": "Diffusion of Co through NbSi₂, by Si vacancies", "series": ["Co in silicides, on a non-metal's site", "Guests in NbSi₂, on the Si site"], "method": "Plane-wave PAW DFT in our DFT code, in a neutral periodic cell of the ideal crystal, of fixed size, at 0 K, with no zero-point energy or spin–orbit coupling. The learned potential PET-OMat-S 1.0 proposed starting structures, and gives none of the values. r²SCAN relaxed them with quicker settings: a 2×2×2 k-mesh, a smearing of 0.2 eV, coarser grids, larger cores for a host's late metals, and plane waves that fade out around 390 eV. r²SCAN's energies are single points at those structures, on a 5×5×5 mesh (interpolated from a coarser one) with that cutoff at 510 eV and a search for lower electronic and magnetic states, and are extrapolated from a smearing of 0.1 eV to none. PBEsol, RPBE and optB86b-vdW gave single points on the coarse mesh, with spin only where r²SCAN has moments and with those structures stretched to each one's own lattice, and take r²SCAN's correction for the mesh.", "search": "The potential found 33 forms and tried 95 paths between them. r²SCAN then made 20 relaxations, screened the saddles that could matter by single points, and made 8 climbing-image elastic bands, from bent starts. No saddle's vibrations were calculated. The search allows one vacancy, within 5.5 Å of the guest, and at most one host atom on a wrong site, so it leaves out clusters of vacancies. This is diffusion through the perfect lattice, while in a real film grain boundaries are often much faster.", "definitions": "The migration barrier is the highest saddle of the lowest path found on which the guest can travel without end, over the defect's lowest form. The pair has to travel as a whole, so the vacancy must also get round the guest, or leave it and come back. A binding energy is positive where the two attract. The activation energies are the highest saddle over the lone guest on its site, with and without the cost of making the vacancy, and hold at low temperature while few guests are paired. But where a vacancy costs less than the binding energy, most guests on these sites are paired in equilibrium, so the one with equilibrium vacancies counts from the pair, and equals the migration barrier. Clusters aren't allowed for. A guest that prefers another sort of site has to pay that difference too. A removed host atom goes to a reservoir at either of two limits. Each is where the host meets that pure element (body-centred cubic Nb; diamond-cubic Si) or, if that comes first, where the other element's vacancies cost nothing. Each method has its own limits, which are named as in r²SCAN. These are outer bounds, which ignore antisites, the host's other compounds and any that the guest would form. A relaxation volume is by how much the defect would swell the crystal at a fixed shape (which the bulk modulus also assumes), and directions are on the conventional cell's three axes.", "known_errors": "Against measurements, the main method's activation energies with equilibrium vacancies, taken at a pure element's chemical potential or midway between the two and not at these records' narrower limits, were 51% off on average (2.25 eV, and at worst 101% too high, for Mo in MoSi₂) for 10 cases in TiC, ZrC, NbC, NiAl, MoSi₂, TiSi₂, CoSi₂ and TiN, and 9 were too high. That misses our mark for the values. The other functionals erred alike. The cell's size and the search's limits explain a part. The rest, which wasn't tested, is probably that real samples are off stoichiometry, and diffuse by clusters of defects or along boundaries. So diffusion in a real film may be many decades faster. The barrier wasn't checked apart from the other terms. In tests, a final mesh 1.6 times as dense moved 9 barriers by 0.01 eV on average (0.4% of their size, and 0.03 eV at most), and 21 vacancies' formation energies by 0.03 eV on average (1.4% of their size, and 0.13 eV at most). Cells of twice the size moved 14 barriers by 0.09 eV on average (3.0% of their size, and 0.39 eV at most), and 12 vacancies' formation energies by 0.07 eV on average (2.3% of their size, and 0.29 eV at most). VASP in our DFT code's place moved 7 barriers by 0.01 eV on average (0.3% of their size, and 0.02 eV at most), and 4 vacancies' formation energies by 0.01 eV on average (0.3% of their size, and 0.02 eV at most). The search can miss a lower path or form. Of 53 routes that a test searched again, twice as hard and with other potentials, 4 ended with a saddle or a resting form over 0.1 eV lower, and 2 with one that much higher, by up to 23% of the barrier. Binding energies are less sure in proportion. The denser mesh moved 7 of them by 0.03 eV on average (9% of their size, and 0.06 eV at most), and the larger cells moved 10 by 0.04 eV (10%, and 0.14 eV at most).", "host": {"name": "NbSi₂", "structure": "CrSi₂ type", "space_group": "P6_222 (180)", "r²SCAN lattice constants, Å": [4.795, 4.795, 6.582], "r²SCAN bulk modulus, GPa": 185, "supercell": "162 sites, at least 13.16 Å from their images", "formation energy, eV per atom": {"r²SCAN": -0.53, "PBEsol": -0.66, "RPBE": -0.53, "optB86b-vdW": -0.53}, "r²SCAN mean Bader charges, e": {"Nb": 0.9, "Si": -0.45}, "r²SCAN chemical potentials, in eV from the pure elements'": {"Nb-rich": {"Nb": 0.0, "Si": -0.8}, "Si-rich": {"Nb": -1.6, "Si": 0.0}}}, "values": {"migration barrier, eV": {"r²SCAN": 0.84, "PBEsol": 0.81, "RPBE": 0.78, "optB86b-vdW": 0.72}, "vacancy's formation energy, eV": {"against pure Si": {"r²SCAN": 2.43, "PBEsol": 2.77, "RPBE": 2.29, "optB86b-vdW": 2.43}, "Nb-rich": {"r²SCAN": 1.63, "PBEsol": 1.78, "RPBE": 1.5, "optB86b-vdW": 1.63}, "Si-rich": {"r²SCAN": 2.43, "PBEsol": 2.77, "RPBE": 2.29, "optB86b-vdW": 2.43}}, "activation energy with equilibrium vacancies, eV": {"Nb-rich": {"r²SCAN": 2.2, "PBEsol": 2.37, "RPBE": 2.02, "optB86b-vdW": 2.13}, "Si-rich": {"r²SCAN": 3.0, "PBEsol": 3.35, "RPBE": 2.81, "optB86b-vdW": 2.93}}, "binding energy of the lowest pair, eV": {"r²SCAN": 0.27, "PBEsol": 0.22, "RPBE": 0.26, "optB86b-vdW": 0.22}, "activation energy at a fixed concentration of vacancies, eV": {"r²SCAN": 0.57, "PBEsol": 0.59, "RPBE": 0.52, "optB86b-vdW": 0.5}, "r²SCAN binding energy of a pair 5.06 Å apart, partly with the quicker settings, eV": -0.06, "the path's highest hop that moves the guest": {"in which": "an atom of Si moves 2.46 Å and the guest moves 1.26 Å", "its top over the lowest pair, eV": {"r²SCAN": 0.84, "PBEsol": 0.81, "RPBE": 0.78, "optB86b-vdW": 0.71}}, "directions": "That barrier is for travel along [0 0 1] or any equivalent. A vacancy that goes further than 5.5 Å from the guest wasn't tried, and might open more directions at that barrier.", "migration barrier in all three dimensions (an upper bound), eV": {"r²SCAN": 1.25, "PBEsol": 1.1, "RPBE": 1.1, "optB86b-vdW": 1.05}, "agreement": "r²SCAN, PBEsol, RPBE and optB86b-vdW put the migration barrier from 0.72 to 0.84 eV, a spread of 14% of r²SCAN's value."}, "rates": {"about": "Each is log₁₀ of a rate in s⁻¹, as ν exp(−E/kT) with that functional's energy. ν is 3.9 THz, the frequency in a sine-shaped well of the limiting hop's r²SCAN height, length and mass. That leaves out the entropy and the number of equivalent hops, which can add two or more decades, and an error of 0.1 eV is 0.75 decades at 400 °C.", "one pair's passages over the highest saddle": {"100 °C": {"r²SCAN": 1.2, "PBEsol": 1.7, "RPBE": 2.1, "optB86b-vdW": 2.9}, "400 °C": {"r²SCAN": 6.3, "PBEsol": 6.6, "RPBE": 6.8, "optB86b-vdW": 7.2}, "800 °C": {"r²SCAN": 8.6, "PBEsol": 8.8, "RPBE": 8.9, "optB86b-vdW": 9.2}}}, "the lowest form, in r²SCAN": {"form": "The guest lies off the sites, 1.32 Å from the nearest. Empty sites: Si (1.3 Å from the guest), Si (1.3 Å from the guest).", "guest's nearest atoms' distances, Å": {"Si": [2.49, 2.49, 2.49, 2.49], "Nb": [2.53, 2.53, 3.22, 3.22, 3.23, 3.23]}, "guest's Bader charge, e": -0.11, "guest's Bader volume, Å³": 14.4, "guest's moment, μB": 1.48, "relaxation volume, Å³": -2.2, "guest's moment in the other methods, μB": {"PBEsol": 0.38, "RPBE": 0.86, "optB86b-vdW": 0.57}, "atoms around the guest (x y z from it, Å)": "Si 1.15 -0.68 -2.10; Si -1.15 0.68 -2.10; Si -0.01 1.33 2.11; Si 0.01 -1.33 2.11; Nb -1.26 2.19 0.00; Nb 1.26 -2.19 0.00; Nb -1.17 -2.07 -2.17; Nb 1.17 2.07 -2.17; Nb -2.38 0.02 2.18; Nb 2.38 -0.02 2.18"}, "the highest saddle, in r²SCAN": {"on a hop in which": "an atom of Si moves 2.46 Å and the guest moves 1.26 Å", "guest's nearest atoms' distances, Å": {"Si": [2.33, 2.49, 2.61, 2.68, 2.72], "Nb": [2.64, 2.65, 2.75, 2.85, 2.85]}, "guest's Bader charge, e": -0.26, "guest's Bader volume, Å³": 12.7, "guest's moment, μB": 1.56, "relaxation volume, Å³": 2.2, "atoms around the guest (x y z from it, Å)": "Si -1.96 -0.64 -1.08; Si -1.15 0.64 2.12; Si 0.03 -1.34 -2.24; Nb 1.24 -0.65 2.24; Nb -0.01 1.42 -2.24; Si 2.37 -1.25 -0.04; Si 0.06 2.72 0.02; Nb 0.00 -2.75 -0.03; Nb -2.41 1.52 0.06; Nb 2.45 1.45 -0.01; Si -1.19 -1.92 2.12; Si 1.21 2.16 2.17; Si 2.45 0.02 -2.21"}, "path": {"about": "Energies here are r²SCAN's with the quicker settings, over form A, which is the lowest with the final ones. These hops can be repeated without end, and each round advances the guest by 2.19 Å along [0 0 1] on average.", "forms": {"A": {"energy, eV": 0.0, "form": "The guest lies off the sites, 1.32 Å from the nearest. Empty sites: Si (1.3 Å from the guest), Si (1.3 Å from the guest)."}, "B": {"energy, eV": 0.26, "form": "The guest is on a site of Si, 0.14 Å from its centre. Empty site: Si (3.0 Å from the guest)."}, "C": {"energy, eV": 0.33, "form": "The guest is on a site of Si, 0.15 Å from its centre. Empty site: Si (2.4 Å from the guest)."}}, "hops": [{"from": "A", "to": "B", "in which": "an atom of Si moves 2.46 Å and the guest moves 1.26 Å", "top, eV": 0.83}, {"from": "B", "to": "C", "in which": "an atom of Si moves 2.52 Å", "top, eV": 0.63}, {"from": "C", "to": "C", "in which": "the guest moves 2.26 Å", "top, eV": 0.71}, {"from": "C", "to": "B", "in which": "an atom of Si moves 2.52 Å", "top, eV": 0.63}, {"from": "B", "to": "A", "in which": "an atom of Si moves 2.46 Å and the guest moves 1.26 Å", "top, eV": 0.83}]}, "run_times": ["r²SCAN relaxation of the perfect supercell, in our DFT code (162 atoms): 75 s on 16 vCPUs (AMD EPYC).", "r²SCAN single points at the full cutoff, on the fine mesh with a search for lower electronic states, and on the coarse mesh, in our DFT code, 9 runs (161 to 162 atoms): 40 to 51 s each on one H100.", "single points in PBEsol, RPBE, optB86b-vdW, in our DFT code, 4 runs (161 to 162 atoms): 11 to 218 s each on one H100.", "relaxations of a reference crystal or molecule in each functional, in our DFT code, 8 runs (1 to 9 atoms): 6 to 70 s each on 8 vCPUs (AMD EPYC, AMD EPYC 9755).", "a search for forms and paths with the learned potential PET-OMat-S 1.0, which only proposes structures (161 atoms): 665 s on 8 vCPUs (AMD EPYC).", "a stretch of the search for the lowest path, which is many r²SCAN relaxations and elastic bands, in our DFT code (161 atoms): 971 s on one H100.", "a search for single sites' forms with the learned potential PET-OMat-S 1.0, which only proposes structures, 2 runs (161 to 162 atoms): 76 to 357 s each on 4 vCPUs (AMD EPYC, Intel Xeon).", "r²SCAN relaxations of one site, in our DFT code, 2 runs (161 to 162 atoms): 687 to 742 s each on 8 vCPUs (AMD EPYC, AMD EPYC 9755)."]}